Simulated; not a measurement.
{"formula": "YInO3", "space_group": "Pnma", "property": "Seebeck coefficient against doping and temperature", "of": {"carriers": "electrons"}, "method": {"name": "Boltzmann equation at a constant relaxation time, on HSE06's bands with spin–orbit coupling, as our own script fitted them to its levels and r²SCAN's", "program": "The DFT code and BoltzTraP2 26.3.1", "known_error": "In our only tests with gaps over 1 eV in r²SCAN, on three oxides and TiCoSb, whose gaps reach 2.2 eV, it fell short of all 14 measured coefficients, typically by a third. Our checks add no k-points between the lines that a note describes, so a value can occasionally be off by several times what they show, above all where many bands cross near an edge, as in a supercell."}, "notes": ["Each mass is that of one parabolic band with as many electrons and the same conductivity or Seebeck coefficient.", "The values without an axis are for grains of all orientations side by side.", "While one sign of carrier conducts, the coefficient depends on how the relaxation time changes with energy, and not on its length. The second set of values has scattering in proportion to the density of states, which in doped crystals missed measurements by more, nearly always falling short, and sometimes had the wrong sign.", "The highest power factor is sought among the dopings of 10¹⁷ to 10²¹ per cm³ that give the coefficient the carriers' own sign, and leave the Fermi level within 0.5 eV of the gap.", "Doping only moves the Fermi level in the static crystal's bands, which is crude at 10²¹ per cm³. Phonon drag and polarons are left out, and whether the crystal can be so doped or so heated isn't calculated.", "The remaining notes are on the crystal's structure and ground state.", "The gap in r²SCAN is typically 20 to 30% too narrow, by our tests."], "caution": "The crystal's structure or ground state is in some doubt; see the notes after the results.", "structure": {"cell": {"a": 5.808, "b": 8.118, "c": 5.484}, "sites": [["Y", "4c", 0.0649, 0.25, 0.477], ["In", "4a", 0, 0, 0], ["O", "4c", 0.4309, 0.25, 0.6431], ["O", "8d", 0.1914, 0.5745, 0.6873]], "relaxed_in": "r²SCAN", "starting_structure": "a calculated one from the Materials Cloud three-dimensional crystals database, as copied in the data set Massive Atomic Diversity"}, "values": {"net_doping_per_cm3": [1e+18, 1e+19, 1e+20, 1e+21], "seebeck_coefficient_microvolt_per_K": {"300 K": [-368, -181, -53, null], "600 K": [-458, -264, -100, null], "900 K": [-512, -316, -139, null]}, "seebeck_coefficient_with_scattering_by_density_of_states_microvolt_per_K": {"300 K": [-324, null, -33, null], "600 K": [-411, -219, -67, null], "900 K": [-462, -267, -97, null]}, "seebeck_coefficient_by_axis_microvolt_per_K": {"a": {"300 K": [-368, -181, -53, null], "600 K": [-459, -264, -101, null], "900 K": [-512, -316, -139, null]}, "b": {"300 K": [-368, -181, null, null], "600 K": [-458, -264, -100, null], "900 K": [-512, -316, -138, null]}, "c": {"300 K": [null, -181, -53, null], "600 K": [-459, -265, -101, null], "900 K": [-512, -316, -139, null]}}, "conductivity_over_relaxation_time_1e18_per_ohm_m_s": {"300 K": [0.073, 0.73, 6.9, null], "600 K": [0.071, 0.71, 6.8, null], "900 K": [0.069, 0.69, 6.6, null]}, "conductivity_over_relaxation_time_by_axis_1e18_per_ohm_m_s": {"a": {"300 K": [0.076, 0.76, 7.1, null], "600 K": [0.074, 0.74, 7.0, null], "900 K": [0.072, 0.72, 6.9, null]}, "b": {"300 K": [0.07, 0.69, 6.5, null], "600 K": [0.068, 0.67, 6.4, null], "900 K": [0.066, 0.65, 6.3, null]}, "c": {"300 K": [null, 0.73, 6.9, null], "600 K": [0.072, 0.71, 6.8, null], "900 K": [0.07, 0.69, 6.7, null]}}, "fermi_level_above_the_conduction_band_bottom_eV": {"300 K": [-0.04, 0.03, 0.2, null], "600 K": [-0.15, -0.02, 0.19, null], "900 K": [-0.27, -0.08, 0.17, null]}, "conductivity_mass_in_electron_masses": {"300 K": [0.38, 0.39, 0.41, null], "600 K": [0.4, 0.4, 0.42, null], "900 K": [0.41, 0.41, 0.43, null]}, "seebeck_mass_in_electron_masses": {"300 K": [0.38, 0.38, 0.39, null], "600 K": [0.38, 0.38, 0.39, null], "900 K": [0.39, 0.39, 0.39, null]}, "highest_power_factor_over_relaxation_time_1e10_W_per_m_K2_s": {"300 K": null, "600 K": 7.1, "900 K": 13}, "doping_at_that_power_factor_per_cm3": {"300 K": null, "600 K": 6e+19, "900 K": 1e+20}, "seebeck_coefficient_at_that_power_factor_microvolt_per_K": {"300 K": null, "600 K": -132, "900 K": -134}, "gap_of_these_bands_eV": 4.28}, "ground_state": {"method": "r²SCAN", "program": "dft", "energy_above_hull_meV_per_atom": 44, "magnetic_order": "none"}, "notes_on_the_results": {"notes": ["The bands are r²SCAN's, corrected by a fit to HSE06's own levels at 38 k-points. Near the edges the fit misses a point that is left out of it by about 4 meV, on average.", "The bands have a gap of 4.28 eV, against a gap of 3.43 eV in r²SCAN with spin–orbit coupling.", "Within 0.3 eV of their bottom, the conduction bands have minima at Γ (one valley).", "The sums count the calculated bands' states within 1.2 eV of the band edges, with BoltzTraP2's limit on the Fermi function's argument (fd._FD_XMAX) set to 60. For the second set, our script finds the mean squared velocity at each energy in bins of 0.005 meV, on up to eight randomly shifted k-meshes.", "BoltzTraP2 interpolated the bands from 344 k-points that symmetry leaves distinct, and misses further points near the edges by about 1 meV. The crystal's lattice planes lie up to 8.1 Å apart, so each k-point near a band edge was put on a line of 12 across the zone, at right angles to those planes. As a check, the sums were repeated with lines of half as many, and with a Fourier series that is smoother from one line to the next, each time with other random shifts. That changes the given tables of Seebeck coefficients and conductivities by 5% or less, with a coefficient's size taken as at least 86 μV/K and at most 500. Any that it changes by over 5%, or doesn't give, is null, as is an axis's coefficient wherever its conductivity is. So is any mass or power factor that rests on one, or itself changes by over 10%, or whose best doping isn't settled.", "A Seebeck coefficient is also null where the Fermi level would lie over 0.5 eV beyond the gap, which wasn't calculated.", "The remaining notes are on the crystal's structure and ground state.", "Another structure of this formula, a measured one (COD 4031663) in space group P6_3cm, lies 40 meV per atom below the crystal."]}, "run_times": {"this_property": ["r²SCAN+SOC single point with band energies, 7 runs (20 atoms, 36 k-points): from 11 s (bands at 8 k-points) to 93 s (bands at 82 k-points) on 16 vCPUs, summing to 4.7 min.", "Gaussian-process model of a hybrid's correction to the bands, 3 runs: 1 s each on 4 vCPUs, summing to 3 s.", "HSE06+SOC single point with band energies, 3 runs (20 atoms, 18 k-points, light settings): from 81 s (bands at 9 k-points) to 92 s (bands at 12 k-points) on 32 vCPUs (AMD EPYC), summing to 4.3 min.", "BoltzTraP2, band interpolation and Boltzmann transport, 3 runs (20 atoms, 15 bands): from 12 s to 24 s (both of those: 344 irreducible k-points) on 4 vCPUs (AMD EPYC), summing to 51 s.", "BoltzTraP2, band interpolation and search for valleys (20 atoms, 15 bands, 103 irreducible k-points): 2 s on 4 vCPUs (AMD EPYC).", "Together these used 3.6 vCPU-hours."]}}